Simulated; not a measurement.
{"property": "core-level binding energies and their shifts (XPS)", "surface": "bare Mo(110)", "species": "Al(NMe2)3 (tris(dimethylamido)aluminium), adsorbed whole. Its Al is bonded to 3 Mo of the surface; 3 of its N are each bonded to 1 Mo of the surface.", "structure_from": "r²SCAN+rVV10 in our DFT code relaxed it, after a search with a learned potential. It's the lowest structure found in which the adsorbate stays whole, and its reactions, which may lead lower, weren't searched for. In that functional it lies at -3.49 eV from the clean slab and the free adsorbate.", "series": ["Core levels after adsorption of compounds of Al on bare Mo(110), changing the ligands", "Core levels after adsorption of Al(NMe2)3 on the close-packed faces of bare metals, changing the metal", "Core levels after adsorption of Al(NMe2)3 on the metals, nitrides and oxides that meet in selective deposition, changing the surface"], "slab": "The slab was cut from the bulk crystal, with 4 atomic layers. The lowest 2 are held at the bulk's places. Here its cell has 64 Mo, Al, 6 C, 3 N and 18 H in all, on 1.12 nm², which makes 0.89 of the added species per nm².", "definition": "A binding energy is the energy that takes one electron out of that atom's core shell, with the other electrons relaxed and the nuclei held, as in the main line of an X-ray photoelectron spectrum (XPS). It counts from the Fermi level. For a shift from a gas, the clean face's work function is added. A shift is this line less the other, so that a positive one is a higher binding energy. Its initial-state part is the change in the depth of the shell's Kohn–Sham level without a hole, and its final-state part is the rest, which is negative where the hole is better screened. Satellites, multiplets and vibrations are left out.", "method": "Plane-wave PAW DFT in VASP 6.6.1, in r²SCAN, RPBE and PBEsol, all on that one structure, with a cutoff of 450 eV, real-space projectors, Gaussian smearing of 0.15 eV, a Γ-centred 3×3 mesh, and the Coulomb kernel cut off across the vacuum. The PAW files are Mo_sv, Al_GW, C, N_GW and H. Each energy is the difference of two self-consistent total energies, with and without the hole (ΔSCF). The hole is spherical and has no spin, and the rest of the core is frozen. The runs have no spin. The electron goes to the Fermi level. Our own classical correction, for a charge and its mirror image with the calculated dipole, takes out the repulsion of the hole's periodic images. Charges are Bader's, from critic2, and count the hole's own. They're only a rough guide to a shift, since a hole makes its atom's basin swell, and the border between two atoms of one element moves easily. So a species' gain of Bader electrons overstates what the hole draws from the slab, most of all where its atom is bonded to the surface. A bond here is a distance within about 0.4 Å of the sum of two covalent radii.", "scale": "The calculation gives only differences, so each functional is made to match one measured line of each element, which no shift depends on: Al 2p3/2 at 72.7 eV from the Fermi level in aluminium (as given by Preobrajenski et al., 2021); N 1s at 405.52 eV in NH3 gas (as given by Jana and Herbert, 2023); C 1s at 290.84 eV in CH4 gas (as given by Wang and Chong, 2025); Mo 3d5/2 at 227.9 eV from the Fermi level in molybdenum (as given by the X-Ray Data Booklet).", "known_errors": "Our lab check was on faces of metals, clean and with atoms or small molecules. r²SCAN missed 19 measured shifts of the substrate's own top atoms by 0.07 eV on average, or 20% of their mean size (RPBE by 0.06 eV and PBEsol by 0.06 eV), and by 0.1 at most, and had the right sign in 15 of the 15 of 0.2 eV or more. It missed 34 binding energies by 0.20 eV on average, or 0.05% (RPBE by 0.26 eV and PBEsol by 0.27 eV), and by 0.7 at most. In a change of those from one species or surface to another it missed by 0.29 eV, or 23% of the changes' mean size. That met our own marks. It had no case like this one, with such a species on this sort of substrate, so these values' errors may be larger. The scale of Al is set in a metallic crystal, and carries over to other materials less well. On such scales r²SCAN's binding energies of gases were off from measurements by -0.1 to +0.1 eV for Sn, -1.2 to -0.3 eV for Ti, -1.1 to -0.3 eV for Cr, +0.3 to +0.4 eV for Fe and +0.2 to +0.9 eV for Co (at most 0.3%), and no other element was tested. A distance between such a line and another element's has that error too, and shifts between like compounds should be surer. On the molecules by which we chose the PAW files, r²SCAN's shifts differed on average from those of all-electron PySCF, whose whole core relaxes, by 0.15 eV for Al (6%; 6 molecules; 0.09 eV in the final-state part alone), 0.04 eV for N (1%; 8 molecules; 0.02 eV in the final-state part alone), 0.05 eV for C (1%; 10 molecules; 0.03 eV in the final-state part alone) and 0.17 eV for Mo (3%; 4 molecules; 0.04 eV in the final-state part alone). In tests on Al, Cu or Ru, a line moved by 0.02 eV on average and 0.07 at most with the holes twice as far apart, at the same coverage (6 holes, in PBEsol); by 0.01 eV on average and 0.02 at most with a finer k-mesh (6 holes, in PBEsol); by 0.04 eV on average and 0.14 at most with a cutoff of 600 eV and exact projectors (6 holes, in r²SCAN). At the top of a tall species the holes' distance moved one by 0.11 eV. No thicker slab of a metal was tested. No shift of a surface species from a free molecule was checked against measurements, and such a one also has the error of the face's vacuum level. The lines are for this coverage, and include the field of the species in the other cells. In three PBEsol tests outside metals, a quarter of the coverage moved a line by 0.14 to 0.37 eV, or 14 to 27% of the species' change to the vacuum level. A line also depends on its structure: bonds 0.02 Å shorter moved one molecule's Hf 4f by 0.22 eV.", "substrate": {"about": "Its own lines are of a hole in a supercell of 64 atoms of the bulk crystal, at the slab's calculated lattice. The scales' crystals have lattices of their own, so even a pure metal's line can differ a little from the one that sets its scale.", "binding_energy_eV": {"Mo 3d5/2": {"r²SCAN": 227.9, "RPBE": 227.9, "PBEsol": 227.9}}, "clean_face's_work_function_eV": {"r²SCAN": 4.63, "RPBE": 4.45, "PBEsol": 4.74}, "work_function_with_the_species_in_r²SCAN_eV": 3.1}, "lines": [{"line": "Al 2p3/2", "atom": "Al1", "which_is": "Al in Al(NMe2)3, bonded to 3 N, and to 3 Mo of the surface", "atoms_like_it_with_itself": 1, "bond_lengths_ang": {"N": [1.9, 1.9, 1.92], "surface Mo": [2.65, 2.74, 2.74]}, "height_over_the_clean_face's_outermost_heavy_atom_ang": 2.2, "binding_energy_eV": {"r²SCAN": 73.43, "RPBE": 73.42, "PBEsol": 73.31}, "shifts": [{"from": "free Al(NMe2)3's Al bonded to 3 N", "eV": {"r²SCAN": -0.61, "RPBE": -0.73, "PBEsol": -0.5}, "initial-state_part_in_r²SCAN_eV": 1.95, "final-state_part_in_r²SCAN_eV": -2.56}], "in_r²SCAN": {"bader_charge_without_and_with_the_hole_e": [2.09, 1.68], "species'_gain_of_bader_electrons_with_the_hole": 1.19, "correction_for_the_hole's_images_already_included_eV": 0.0}}, {"line": "N 1s", "atom": "N2", "which_is": "N in Al(NMe2)3, bonded to 2 C and Al, and to Mo of the surface", "atoms_like_it_with_itself": 3, "bond_lengths_ang": {"C": [1.47, 1.47], "Al": [1.9], "surface Mo": [2.39]}, "height_over_the_clean_face's_outermost_heavy_atom_ang": 2.5, "binding_energy_eV": {"r²SCAN": 398.83, "RPBE": 398.82, "PBEsol": 398.95}, "shifts": [{"from": "free Al(NMe2)3's N bonded to 2 C and Al", "eV": {"r²SCAN": 0.03, "RPBE": -0.1, "PBEsol": 0.09}, "initial-state_part_in_r²SCAN_eV": 2.47, "final-state_part_in_r²SCAN_eV": -2.44}], "in_r²SCAN": {"bader_charge_without_and_with_the_hole_e": [-1.45, -1.3], "species'_gain_of_bader_electrons_with_the_hole": 0.66, "range_of_the_like_atoms'_initial-state_shifts_from_this_one_eV": [0.0, 0.13], "correction_for_the_hole's_images_already_included_eV": -0.02}}, {"line": "C 1s", "atom": "C3", "which_is": "C in Al(NMe2)3, bonded to 3 H and N", "atoms_like_it_with_itself": 6, "bond_lengths_ang": {"H": [1.09, 1.1, 1.1], "N": [1.47]}, "height_over_the_clean_face's_outermost_heavy_atom_ang": 3.1, "binding_energy_eV": {"r²SCAN": 285.69, "RPBE": 285.61, "PBEsol": 285.56}, "shifts": [{"from": "free Al(NMe2)3's C bonded to 3 H and N", "eV": {"r²SCAN": -0.73, "RPBE": -0.91, "PBEsol": -0.74}, "initial-state_part_in_r²SCAN_eV": 1.61, "final-state_part_in_r²SCAN_eV": -2.34}], "in_r²SCAN": {"bader_charge_without_and_with_the_hole_e": [0.3, -0.78], "species'_gain_of_bader_electrons_with_the_hole": 0.58, "range_of_the_like_atoms'_initial-state_shifts_from_this_one_eV": [-0.01, 0.15], "correction_for_the_hole's_images_already_included_eV": -0.03}}, {"line": "Mo 3d5/2", "atom": "Mo4", "which_is": "surface Mo bonded to 10 Mo, and to N and Al of the species", "atoms_like_it_with_itself": 3, "bond_lengths_ang": {"Mo": "2.70 to 3.24", "species N": [2.39], "species Al": [2.74]}, "height_over_the_clean_face's_outermost_heavy_atom_ang": 0.1, "binding_energy_eV": {"r²SCAN": 227.81, "RPBE": 227.79, "PBEsol": 227.8}, "shifts": [{"from": "the substrate's own line", "eV": {"r²SCAN": -0.09, "RPBE": -0.11, "PBEsol": -0.1}, "initial-state_part_in_r²SCAN_eV": 0.04, "final-state_part_in_r²SCAN_eV": -0.13}], "in_r²SCAN": {"bader_charge_without_and_with_the_hole_e": [0.13, -0.33], "range_of_the_like_atoms'_initial-state_shifts_from_this_one_eV": [-0.14, 0.0], "correction_for_the_hole's_images_already_included_eV": 0.0}}], "agreement_of_the_functionals": {"shifts_whose_sign_they_agree_on": 2, "shifts_whose_sign_they_disagree_on": 0, "other_shifts_within_0.1_eV_of_zero_in_one_or_more": 2, "their_mean_span": "0.16 eV, or 43% of the shifts' mean size"}, "clean_face's_top_atoms'_binding_energies_in_r²SCAN_eV": ["Mo bonded to 10 Mo, 0.0 Å deep: 227.71", "Mo bonded to 14 Mo, 2.1 Å deep: 228.03"], "structure": {"about": "In Å, with z along the outward normal. The atoms with lines are numbered, and the rest of the species and the slab's nearest atoms follow.", "cell_ang": [[10.891, 0.0, 0.0], [-3.63, 10.268, 0.0], [0.0, 0.0, 21.0]], "atoms": ["Al1 0.00 0.00 0.00", "N2 0.25 1.86 0.31", "C3 -1.80 -2.18 0.91", "Mo4 -1.56 -0.88 -2.07", "C 1.49 2.39 0.91", "C -0.83 2.67 0.88", "H 1.55 2.16 1.98", "H 2.38 2.01 0.42", "H 1.51 3.48 0.78", "H -1.80 2.44 0.44", "H -0.64 3.74 0.68", "H -0.90 2.55 1.97", "C 2.85 -0.62 0.67", "N 1.55 -1.11 0.20", "C 1.49 -2.50 0.66", "H 3.65 -1.30 0.30", "H 2.92 -0.63 1.77", "H 3.08 0.37 0.31", "H 1.53 -2.57 1.76", "H 0.60 -3.02 0.31", "H 2.37 -3.06 0.28", "N -1.68 -0.84 0.31", "C -2.79 -0.06 0.88", "H -1.17 -2.91 0.42", "H -2.83 -2.53 0.79", "H -1.56 -2.16 1.99", "H -2.86 0.93 0.43", "H -2.69 0.04 1.97", "H -3.74 -0.57 0.66", "Mo 1.27 -0.90 -2.15", "Mo 0.32 1.76 -2.07", "Mo -1.49 6.80 -2.22", "Mo -6.91 -0.86 -2.22", "Mo -4.25 -0.86 -2.23", "Mo -0.62 -3.45 -2.25", "Mo -2.42 1.71 -2.25", "Mo -2.42 -2.14 -4.36", "Mo -7.84 1.74 -2.25", "Mo -0.58 0.41 -4.34", "Mo -0.60 4.30 -2.23", "Mo -3.34 -3.43 -2.22", "Mo -3.30 0.42 -4.34", "Mo 0.29 -2.13 -4.34", "Mo -5.13 -5.97 -2.22", "Mo -6.04 -3.43 -2.21", "Mo 0.30 -6.00 -2.22", "Mo -5.13 1.72 -2.22"]}, "run_times": ["the ground state of a slab in VASP, in PBEsol and then RPBE and then r²SCAN (92 atoms): 2,791 s on 16 vCPUs (AMD EPYC).", "a core hole of a slab in VASP, in PBEsol and then RPBE and then r²SCAN, 4 runs (92 atoms): 2,400 to 3,326 s each on 16 vCPUs (AMD EPYC, Intel Xeon)."]}